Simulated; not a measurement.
{"formula": "Cr3IrN", "space_group": "Pm-3m", "property": "shifts of the vibrations at Γ with pressure", "method": {"name": "harmonic modes at Γ, from force constants by displacements in r²SCAN, in cells with 2% less and more volume, with the shape and atoms relaxed, in the same magnetic order", "program": "The DFT code, with our own scripts for the modes and their slopes", "known_error": "In our only test on a metal, Sb, the slope was nearly twice the measured one, while in 14 insulators without moments, half of 62 measured slopes, all under 10 cm⁻¹ per GPa, were met within 0.4."}, "notes": ["A Grüneisen parameter is −d ln ν/d ln V, and a slope is that times the frequency over the bulk modulus, both at zero pressure and 0 K.", "In our tests, two codes' Grüneisen parameters differed by up to 0.15 for lines above 170 cm⁻¹, and mostly by up to 0.4 for those from 90 to 150, and none under 90 was compared. For a line near 90 cm⁻¹ that pressure softens fast, they were −5.9 and −4.4.", "In our tests on 20 non-magnetic metals in r²SCAN, 1.5 times the k-points along each axis changed the highest line's Grüneisen parameter by 3% or less in 18, and by 10 and 14% in the other two.", "The magnetic order lowers the symmetry, and so splits some lines. Their means are given.", "The k-points can move a metal's low modes far: in our tests a denser mesh raised one by half in one metal, and made a large imaginary one real in another.", "The values leave out spin–orbit coupling.", "The remaining notes are on the crystal's structure and ground state.", "r²SCAN can give a metal moments that are too large, or that the real one lacks, and can choose the wrong order.", "r²SCAN puts the magnetic metals Cr, Fe and Co too low in energy beside many of their compounds, so this crystal's energy above the hull may be too high."], "caution": "Some of these results are doubtful; see the notes after them.", "values": {"highest_mode_slope_cm-1_per_GPa": 6.0, "highest_mode_gruneisen_parameter": 1.85, "least_gruneisen_parameter_of_modes_from_50_cm-1": 1.38, "modes": [{"frequency_cm-1": 132, "symmetry": "T2u", "allowed_in": "neither Raman nor infrared", "gruneisen_parameter": 2.1, "slope_cm-1_per_GPa": 1.4, "kinetic_energy_and_motion": "Cr 100%"}, {"frequency_cm-1": 153, "symmetry": "T1u", "allowed_in": "infrared", "gruneisen_parameter": 1.8, "slope_cm-1_per_GPa": 1.4, "kinetic_energy_and_motion": "Cr 49%, Ir 47%"}, {"frequency_cm-1": 230, "symmetry": "T1u", "allowed_in": "infrared", "gruneisen_parameter": 1.38, "slope_cm-1_per_GPa": 1.6, "kinetic_energy_and_motion": "Cr 85%"}, {"frequency_cm-1": 637, "symmetry": "T1u", "allowed_in": "infrared", "gruneisen_parameter": 1.85, "slope_cm-1_per_GPa": 6.0, "kinetic_energy_and_motion": "N 77%, Cr 23%; stretches Cr–N"}], "bulk_modulus_GPa": 197}, "structure": {"cell": {"a": 3.881}, "sites": [["Cr", "3c", 0, 0.5, 0.5], ["Ir", "1a", 0, 0, 0], ["N", "1b", 0.5, 0.5, 0.5]], "relaxed_in": "r²SCAN", "starting_structure": "a calculated one from the Materials Project"}, "ground_state": {"method": "r²SCAN", "program": "dft", "energy_above_hull_meV_per_atom": 94, "magnetic_order": "ferrimagnetic"}, "notes_on_the_results": {"notes": ["In frozen waves, with the same functional and other k-points, the mode nearest to the one at 153 cm⁻¹ lies at 164, so that frequency is doubtful.", "If it's really a metal, free electrons largely hide the infrared lines.", "A separate calculation of its harmonic spectrum, by frozen waves, found no imaginary mode at its own wavevectors.", "The remaining notes are on the crystal's structure and ground state.", "A non-collinear magnetic order, of which none was calculated, is likely to be lower.", "In its magnetic order, a distortion strains the crystal by up to 0.2%, which is averaged out in the structure that is given."]}, "run_times": {"this_property": ["r²SCAN relaxation in a fixed cell, 5 runs (5 atoms, 1,458 k-points, spin-polarised, 1 step): 6 to 10 s each on 16 vCPUs (AMD EPYC), summing to 38 s.", "r²SCAN finite-difference Γ-point phonons with their ground state, 3 runs (5 atoms, 1,458 k-points, spin-polarised): 2.4 to 2.9 min each on 16 vCPUs (AMD EPYC), summing to 7.8 min.", "Together these used 2.2 vCPU-hours."]}}